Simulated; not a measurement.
{"formula": "Cu4Au2Zn", "space_group": "I4/mmm", "property": "orbital make-up of the electronic states", "method": {"name": "r²SCAN, with Löwdin's projections of the states", "program": "our DFT code", "known_error": "In our tests on 61 crystals, our DFT code and VASP agreed within 0.05 eV on a centre and 1 point on a share nine times in ten, but another choice of orbitals often changes a share by 10 to 60% of itself, and typically moves a centre by 0.1 eV, or by 0.3 for an early metal's d and 0.7 for a metal's p."}, "notes": ["Our DFT code projects the states on free atoms' orbitals, made orthogonal by Löwdin's method, and our own script averages over energy, so counts and shares are approximate.", "A shell's centre is the mean energy of the middle 80% of its filled states, over all its element's atoms, and its marks are the means around their 10% and 90% points. Its count includes its share of the bonds, so a formally empty shell has one too.", "In our tests against measurement (in arXiv:1505.05245 and arXiv:2007.11150), r²SCAN put the d states of Zn and Cd 1.6 to 3.2 eV too high.", "Energies are from the Fermi level, and states are counted down to −12 eV, or −17 for Zn 3d. A shell may have gaps between its marks, so its centre is a mean and needn't be a level. Weight in a distant band can pull a mark far out, and the centre too.", "Densities of states are of both spins, and are converged to about 5%, except beside narrow peaks and in dips. Those at the Fermi level are averaged over about 0.1 eV, so beside a steep edge they take in its tail.", "These states are calculated without spin–orbit coupling, which would split Au 5d."], "caution": "Some of these results are doubtful; see the notes after them.", "structure": {"cell": {"a": 5.208, "c": 7.528}, "sites": [["Cu", "8f", 0.25, 0.25, 0.25], ["Au", "4c", 0, 0.5, 0], ["Zn", "2a", 0, 0, 0]], "relaxed_in": "r²SCAN", "starting_structure": "a calculated one from the Alexandria database"}, "values": {"filled_shells": {"Cu 3d": {"electrons_per_atom": 9.8, "centre_eV": -2.78, "lower_mark_eV": -4.4, "upper_mark_eV": -1.9}, "Au 5d": {"electrons_per_atom": 9.7, "centre_eV": -5.08, "lower_mark_eV": -6.6, "upper_mark_eV": -2.7}, "Zn 3d": {"electrons_per_atom": 10.0, "centre_eV": -7.78, "lower_mark_eV": -8.0, "upper_mark_eV": -6.6}}, "states_at_the_fermi_level_per_eV_per_atom": 0.27, "mean_states_per_eV_per_atom_in_ranges_from_the_fermi_level": {"−1.5 to 0 eV": 0.26, "−0.3 to 0 eV": 0.26, "0 to 0.3 eV": 0.29, "0 to 1.5 eV": 0.27}, "shares_at_the_fermi_level_percent": {"Cu 3d": 21, "Au 5d": 8, "the rest": 71}, "states_at_the_fermi_level_per_eV_per_atom_of_its_element": {"Cu 3d": 0.1, "Au 5d": 0.072, "Zn 3d": 0.005}}, "ground_state": {"method": "r²SCAN", "program": "our DFT code", "energy_above_hull_meV_per_atom": 78, "magnetic_order": "none"}, "notes_on_the_results": {"notes": ["Within 1.5 eV of the Fermi level the density of states, per eV and atom and averaged over about 0.1 eV, is highest (0.50) at the lower end of that range. Within 1.5 eV of the Fermi level it is lowest (0.22) at the upper end of that range.", "The rest of the states lies in shells that aren't named, such as most elements' outer s, or in no orbital, as between the atoms. At the Fermi level it is so large that the named shells are a poor description. Most metals' empty p shells aren't projected on, so their neighbours' counts and shares take in part of that weight."]}, "run_times": {"this_property": ["Our DFT code, r²SCAN single point with density of states (7 atoms, 10×10×10 k-mesh, 18×18×18 k-mesh for the density of states): 18 s on 16 vCPUs (AMD EPYC)."]}}